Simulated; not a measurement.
{"formula": "Tl2Mg3Cl8", "space_group": "C2/m", "property": "band gap", "method": {"name": "HSE06, without phonons or spin–orbit coupling, but for the values that name the coupling", "program": "dft", "known_error": "In our tests on ten halides of Tl or Pb, HSE06 without spin–orbit coupling missed the measured gap by 0.3 eV on average, either way."}, "notes": ["HSE06's band edges were sought on its k-mesh, at points where the ground state's bands lie at or near their edges, and where its own levels pointed to a narrower gap. So a place that symmetry doesn't fix is usually taken from those bands, and is only rough.", "The change that spin–orbit coupling makes to the gap is from HSE06 made self-consistent with it.", "In our tests on five halides of Tl or Pb, HSE06's gap with the coupling was 0.4 to 1.0 eV narrower than the measured one.", "Coordinates of k are in the reciprocal axes of the conventional cell."], "structure": {"cell": {"a": 15.275, "b": 7.413, "c": 6.427, "beta": 106.9}, "sites": [["Tl", "4i", 0.266, 0, 0.836], ["Mg", "2a", 0, 0, 0], ["Mg", "4h", 0, 0.2594, 0.5], ["Cl", "4i", 0.0942, 0, 0.3963], ["Cl", "4i", 0.3968, 0, 0.5525], ["Cl", "8j", 0.0921, 0.2343, 0.8878]], "relaxed_in": "r²SCAN+rVV10", "starting_structure": "a calculated one from the Alexandria database"}, "values": {"band_gap_eV": 5.12, "gap_type": "indirect", "valence_top_at": "zone-boundary point k = (1, 0, 0)", "conduction_bottom_at": "near k = (0.89, 0.33, −0.44)", "least_direct_gap_eV": 5.36, "least_direct_gap_at": "near k = (0.8, 0.33, −0.28)", "band_gap_with_spin_orbit_eV": 4.86, "least_direct_gap_with_spin_orbit_eV": 4.97}, "ground_state": {"method": "r²SCAN+rVV10", "program": "dft", "energy_above_hull_meV_per_atom": 40, "band_gap_eV": 4.46, "band_gap_with_spin_orbit_eV": 4.19, "magnetic_order": "none"}, "run_times": {"this_property": ["HSE06 single point with band energies, 2 runs (13 atoms): 15 s (15 k-points, bands at 5 k-points) and 16 s (16 k-points, bands at 6 k-points) on 16 vCPUs (AMD EPYC).", "HSE06+SOC single point with band energies (13 atoms, 15 k-points, bands at 5 k-points): 3.4 min on 16 vCPUs (Intel Xeon).", "Together these used 63 vCPU-minutes."]}}